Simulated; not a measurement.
{"material": "amorphous Zr₅₃Ta₃₁Hf₁₆ oxide", "family": "amorphous high-κ oxides", "design": {"base": "Zr", "second": "Hf", "second_percent": 16, "third": "Ta", "third_percent": 31, "fourth": null, "fourth_percent": 0, "nitrogen": 0}, "nominal_atomic_percent": {"Hf": 5.07, "O": 68.3, "Ta": 9.83, "Zr": 16.8}, "method": "The learned potential PET-MAD-S 1.6 cooled 6 melts of about 101 atoms (starting temperature 4200 to 4500 K) at 91 to 99 K/ps, with its pressure corrected to DFT's, to 45% of their starting temperature, and then to 300 K in a few ps. r²SCAN+rVV10 then relaxed each glass's atoms and volume at 0 K. Springs kept the hot anions from pairing. So fast a quench leaves more disorder than a real glass has, and the composition may really crystallise or unmix. VASP then calculated the cells in r²SCAN+rVV10 at one k-point, without spin. A cell counts as relaxed if no force is over 0.15 eV/Å. A learned potential proposes how the ions follow a strain or a field, and directions in which it slides are pinned. That can leave one cell's modulus a fifth too high. The moduli are Voigt's averages, an upper bound. Neighbours are counted within 1.32 times the cation's usual distance to its three nearest anions, and their means are over the cations. The mean bond length averages each kind of bond's median. The formation energy is from the elements' crystals and molecules, whose runs had their own cutoff and k-meshes, with no correction. The electrons' responses are plain r²SCAN's. The spectrum is of independent electrons on a finer mesh, with the empty bands raised by HSE06's shift. Tauc's line is fitted where α is 30,000 to 200,000 per cm, and no gap is given where it ends well below the cells' lowest transitions. The index is at 633 nm, from ε∞ in a finite field, with that spectrum's dispersion.", "check_against_measurements": {"summary": "Against measurements on dense films and bulk glasses of oxides and oxynitrides, this method's mean error, and its root-mean-square error in a change, were: density 1% low and 5% (45 cases); Young's modulus 18% low and 21% (29 cases); index 1% high and 3% (34 cases); dielectric constant κ 3% low and 37% (76 cases); Tauc gap 13% low and 23% (31 cases, and 1 with no value). Over amorphous materials of all sorts, they were 1% high and 2% for 50 bond lengths, and 1% high and 13% for 53 coordination numbers. No formation energy or thermal conductivity was compared.", "properties": {"density": {"bar": "met", "least_change_taken_as_resolved": "12%"}, "Young's modulus": {"bar": "missed, with an error in a change of 21% (23% among films), against a bar of 11% and 64% for predicting no change", "least_change_taken_as_resolved": "26%"}, "refractive index": {"bar": "missed, with an error in a change of 4.1% among films, against a bar of 3.5% and 19% for predicting no change", "least_change_taken_as_resolved": "7%"}, "dielectric constant κ": {"bar": "missed, with an error in a change of 37% (45% among films), against a bar of 15% and 90% for predicting no change", "least_change_taken_as_resolved": "57%"}, "Tauc gap": {"bar": "missed, with an error in a change of 23%, against a bar of 9% and 39% for predicting no change", "least_change_taken_as_resolved": "26%"}, "mean bond length": {"bar": "missed, with an error in a change of 2.7% among films, against a bar of 2% and 22% for predicting no change", "least_change_taken_as_resolved": "4%"}, "mean coordination number": {"bar": "missed, with an error in a change of 13% (15% among films), against a bar of 10% and 69% for predicting no change", "least_change_taken_as_resolved": "17%"}}}, "known_limit": "In the comparison with measurements, five of nine films with much La or Zr had a calculated κ of 1.6 to 1.8 times the measured one, though two of LaLuO₃ had a third too little. So a rise in κ that comes from adding either may not be real.", "density_g_per_cm3": {"mean": 7.079, "standard_error": 0.084, "cells": 6}, "youngs_modulus_gpa": {"mean": 142.749, "standard_error": 6.024, "cells": 6}, "refractive_index": {"mean": 2.174, "standard_error": 0.014, "cells": 4}, "static_dielectric_constant": {"mean": 21.624, "standard_error": 1.404, "cells": 4}, "tauc_gap_ev": {"mean": 4.822, "standard_error": 0.031, "cells": 4}, "mean_coordination": {"mean": 6.401, "standard_error": 0.081, "cells": 6}, "mean_bond_length_angstrom": {"mean": 2.091, "standard_error": 0.006, "cells": 6}, "formation_energy_ev_per_atom": {"mean": -3.461, "standard_error": 0.005, "cells": 6}, "reuss_lower_bound_on_youngs_modulus_gpa": 133.724, "neighbours": {"Hf": {"O": {"number": 6.433, "median_distance_angstrom": 2.103}}, "O": {"Hf": {"number": 0.466, "median_distance_angstrom": 2.103}, "Ta": {"number": 0.855, "median_distance_angstrom": 1.981}, "Zr": {"number": 1.647, "median_distance_angstrom": 2.145}}, "Ta": {"O": {"number": 5.9, "median_distance_angstrom": 1.981}}, "Zr": {"O": {"number": 6.686, "median_distance_angstrom": 2.145}}}, "spectrum": {"note": "Near and below the gap it includes the defect states that so fast a quench leaves.", "photon_energy_ev": [3.8, 4.3, 4.8, 5.3, 5.8, 6.3, 6.8, 7.3, 7.8], "epsilon_2": [0.0, 0.0, 0.038, 0.438, 1.628, 3.398, 4.921, 5.722, 5.785]}, "notes_on_the_results": {"remarks": ["HSE06's highest filled and lowest empty levels at Γ, which may be a defect's, lie 4.92, 4.67, 4.86, 4.79 eV apart in the cells. It puts the six levels on each side of the gap 1.08 eV further apart, on average, than r²SCAN does.", "Tauc's line is fitted to the cells' mean r²SCAN spectrum of independent electrons, raised by that much, where α is 30,000 to 200,000 cm⁻¹. α first reaches 10,000 cm⁻¹ at 5.00 eV and 100,000 cm⁻¹ at 5.60 eV.", "The cells' own indices are 2.179, 2.201, 2.181, 2.133, and those cells' mean density is 7.066 g/cm³."]}, "run_times": ["melt and quench on the learned potential PET-MAD-S 1.6 (with VASP's single points, to correct its pressure), 6 runs (101 atoms): 5,981 to 6,814 s each on 4 vCPUs (AMD EPYC, Intel Xeon).", "r²SCAN+rVV10 relaxation in VASP, 6 runs (101 atoms): 353 to 847 s each on 16 vCPUs (AMD EPYC, Intel Xeon).", "r²SCAN response to a field in VASP, 4 runs (101 atoms): 1,663 to 3,061 s each on 16 vCPUs (AMD EPYC, Intel Xeon).", "r²SCAN+rVV10 force constants in VASP, 4 runs (101 atoms): 606 to 889 s each on 16 vCPUs (AMD EPYC, Intel Xeon).", "r²SCAN+rVV10 elastic constants in VASP, 6 runs (101 atoms): 1,001 to 1,535 s each on 16 vCPUs (AMD EPYC).", "HSE06 levels in VASP, 4 runs (101 atoms): 192 to 318 s each on 16 vCPUs (AMD EPYC, Intel Xeon).", "r²SCAN optical spectrum in VASP, 4 runs (101 atoms): 606 to 1,236 s each on 16 vCPUs (AMD EPYC, Intel Xeon)."]}